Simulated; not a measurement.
{"formula": "ZnIn2VO6", "space_group": "P1", "property": "magnetic ground state among collinear orders", "method": {"name": "r²SCAN+U (U = 1 eV on V)", "program": "dft", "known_error": "On oxides and halides with a U in our tests, it told rightly whether a magnet has a net moment or is an antiferromagnet in 158 of 184, missed measured ordered moments by 0.3 μB on average, and gave an order to 10 of 11 that really have none. Its competing phases and elements may have used any of our builds. Put on one zero, their energies agreed within 0.13 meV per atom in nine of ten, but about one magnetic run in fifty ended in another state."}, "notes": ["The moments are spins alone, and a site's is that within a sphere whose radius is about 0.4 of its atom's shortest bond.", "A label such as O5 counts that element's sites, in the structure's order.", "A U can give moments to a compound with one d electron that really has none, as it does the metal SrVO₃, and VO₂, whose ions really pair."], "caution": "Some of these results are doubtful; see the notes after them.", "structure": {"cell": {"a": 5.214, "b": 5.319, "c": 5.572, "alpha": 117.06, "beta": 91.66, "gamma": 118.38}, "sites": [["Zn", "1a", 0, 0, 0], ["In", "1a", 0.2211, 0.4751, 0.6859], ["In", "1a", 0.7086, 0.4615, 0.1906], ["V", "1a", 0.51, 0.0433, 0.5572], ["O", "1a", 0.1424, 0.6129, 0.3916], ["O", "1a", 0.3074, 0.2309, 0.8511], ["O", "1a", 0.3768, 0.2051, 0.3535], ["O", "1a", 0.6232, 0.9632, 0.8582], ["O", "1a", 0.7528, 0.9523, 0.3745], ["O", "1a", 0.8749, 0.5299, 0.8453]], "relaxed_in": "r²SCAN+U (U = 1 eV on V)", "starting_structure": "a calculated one from the Alexandria database"}, "values": {"magnetic_order": "ferromagnetic", "kind_of_order_is_decided_in_this_method": true, "net_moment_μB_per_formula_unit": 1.0, "magnetisation_T": 0.1, "site_moments_μB": {"V": 0.76, "O5": -0.06}, "list_of_orders": [{"order": "parallel spins", "energy_meV_per_magnetic_atom": 0}, {"order": "spins opposed in none of the V–V pairs at 5.21 Å, none at 5.32 Å and all at 5.57 Å", "energy_meV_per_magnetic_atom": 0.7}, {"order": "spins opposed in half of the V–V pairs at 5.21 Å, none at 5.32 Å and none at 5.57 Å", "energy_meV_per_magnetic_atom": 1.0}, {"order": "spins opposed in all of the V–V pairs at 5.21 Å, all at 5.32 Å and none at 5.57 Å", "energy_meV_per_magnetic_atom": 1.9}]}, "ground_state": {"method": "r²SCAN+U", "program": "dft", "energy_above_hull_meV_per_atom": 57}, "notes_on_the_results": {"notes": ["By their coarse meshes of k-points, the list's energies can be several meV off.", "This is the lowest state found from ten collinear starts. The list's distances and energies, per V, are from rougher runs with fewer k-points, on the structure relaxed from parallel spins. With the full k-points, and relaxed only where that promised a gain, the best other state lies 0.7 meV per V higher. The list leaves out further states, from +1.9 up.", "The electrons with a U may settle in several states, and this is the lowest that a search found in this cell."]}}